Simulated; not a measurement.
{"material": "amorphous Ge₁₄Te₄₆Se₄₀", "nominal_atomic_percent": {"Ge": 14.0, "Se": 40.0, "Te": 46.0}, "how_its_cells_were_made": "A learned potential (a NEP) cooled 6 melts of about 100 atoms (starting temperature 1200 K) at 0.7 K/ps, under 0.3 GPa, and another, PET-MAD, annealed them. VASP, in r²SCAN+rVV10 without spin, then relaxed each glass's atoms and volume at 0 K. The melts were cooled under a load, which was chosen to bring six trial glasses near their measured densities. So fast a quench leaves more disorder than a real glass has, and the composition may really crystallise or unmix.", "cell": "Number 1 of 6. One cell's values scatter about the glass's.", "atoms_in_the_cell": {"Ge": 14, "Se": 40, "Te": 46}, "structure": {"method": "A learned potential's quench, last relaxed in r²SCAN+rVV10 by our DFT code.", "cubic_cell_side_angstrom": 14.951, "positions_angstrom": {"Ge": [[4.02, 1.05, 3.41], [0.16, 13.48, 6.08], [10.12, 7.94, 5.85], [14.24, 10.58, 8.06], [12.16, 11.12, 12.99], [6.25, 14.31, 1.21], [9.43, 5.01, 11.44], [0.04, 6.14, 1.74], [2.65, 13.71, 1.01], [0.01, 11.46, 0.01], [2.49, 0.31, 6.73], [6.74, 3.51, 11.21], [1.59, 5.42, 13.66], [11.87, 6.71, 3.57]], "Se": [[7.83, 1.11, 1.28], [5.62, 14.23, 3.51], [4.36, 14.92, 14.8], [7.51, 14.38, 10.15], [6.87, 12.12, 0.54], [14.23, 4.05, 2.54], [2.5, 13.02, 5.93], [13.8, 7.89, 2.84], [2.33, 6.28, 2.37], [14.54, 6.48, 14.38], [10.6, 13.96, 3.16], [2.98, 0.39, 9.07], [14.9, 6.58, 10.51], [12.62, 11.51, 0.36], [3.34, 6.9, 14.36], [0.43, 10.43, 12.84], [0.23, 0.9, 6.09], [9.01, 2.76, 10.73], [10.89, 10.1, 6.55], [10.12, 12.28, 12.53], [9.96, 8.11, 3.45], [3.96, 1.82, 5.69], [10.82, 4.99, 13.37], [4.71, 3.03, 2.41], [5.75, 11.86, 7.81], [1.71, 5.25, 11.26], [7.24, 5.73, 11.89], [8.05, 7.7, 6.9], [10.37, 6.34, 9.68], [8.1, 4.93, 4.14], [1.9, 0.16, 2.77], [1.12, 9.69, 9.31], [11.86, 6.28, 5.93], [5.33, 3.33, 9.34], [14.54, 10.1, 5.7], [14.02, 12.09, 11.83], [0.66, 13.75, 14.68], [5.88, 2.37, 13.07], [1.89, 3.22, 14.57], [14.32, 12.99, 8.3]], "Te": [[5.6, 14.71, 11.84], [13.44, 12.16, 4.61], [13.12, 4.72, 10.1], [6.1, 8.2, 1.26], [8.79, 8.38, 9.72], [12.42, 3.06, 12.75], [8.28, 2.42, 7.32], [5.05, 7.47, 8.54], [11.5, 2.91, 4.86], [8.47, 4.76, 1.62], [7.65, 2.42, 4.7], [14.86, 1.0, 11.58], [8.34, 11.23, 2.46], [2.99, 9.79, 7.44], [4.79, 9.87, 4.71], [10.38, 12.78, 9.24], [7.14, 11.37, 4.99], [6.1, 7.56, 4.03], [1.92, 7.92, 5.74], [11.9, 9.58, 8.84], [8.66, 1.52, 13.88], [3.6, 11.29, 1.16], [11.43, 0.77, 14.34], [11.77, 4.6, 1.96], [0.33, 4.52, 5.92], [14.57, 2.51, 9.26], [2.52, 4.13, 3.85], [4.09, 7.58, 11.95], [9.18, 13.99, 5.36], [2.39, 1.94, 12.45], [6.73, 5.21, 8.08], [11.38, 13.94, 7.05], [5.99, 5.56, 0.57], [2.17, 4.37, 7.97], [11.12, 2.4, 7.58], [4.21, 12.01, 11.57], [6.74, 14.31, 7.71], [6.07, 9.28, 12.93], [12.54, 0.65, 3.7], [2.35, 12.91, 9.73], [12.07, 8.63, 12.4], [6.22, 10.65, 10.12], [9.24, 8.71, 12.58], [11.33, 14.39, 11.69], [1.17, 10.32, 2.0], [3.95, 5.97, 6.43]]}}, "density": {"method": "The volume that VASP's r²SCAN+rVV10 gave after the learned potential's quench.", "known_error": "It was about 4% under the measured density in 32 chalcogenide glasses and films.", "g_per_cm3": 4.99}, "thermal_conductivity": {"method": "Calculated by the harmonic theory of Allen and Feldman, in r²SCAN+rVV10 without spin, by our plane-wave PAW DFT code. That relaxed the cell's atoms again at its volume, to 0.003 eV/Å, and found its force constants by perturbation theory, at 300 eV and Γ. They were interpolated to 4×4×4 wavevectors. The long-ranged forces of the Born charges are left out in this cell, where the filled and empty levels at that k-point, which may be a defect's, lie within 0.5 eV, and the levels there are smeared by 0.05 eV. A mode's diffusivity sums its couplings to the others by the heat flux, and we gave that sum's delta function a Gaussian's standard deviation of 0.31 meV, which is four spacings of the lower half of the modes. The modes have Bose–Einstein statistics, and the structure is frozen at every temperature. Anharmonicity, the long free paths of sound waves, any electrons' heat and a film's interfaces are left out.", "known_error": "It usually reads low, and it failed its check on changes. For about 35 chalcogenide glasses and films at room temperature, it gave a median of about 0.75 of the measured value, and 0.6 to 1.15 for eight in ten. Most bulk selenides read about 0.7, as did Ge₂Sb₂Te₅, the best-measured film, while one laboratory's films and two Te-rich glasses mostly read high. It followed the changes among bulk Ge–Ga–Se glasses, but among like tellurides it did worse than assuming none. Other temperatures are unchecked, and many such glasses soften or crystallise below 600 K.", "cautions": ["Some of these results are doubtful; see the notes after them."], "at_300_k_w_per_m_k": 0.128, "along_x_y_and_z_at_300_k_w_per_m_k": [0.139, 0.12, 0.127], "by_temperature_w_per_m_k": {"100 K": 0.121, "150 K": 0.126, "200 K": 0.127, "250 K": 0.128, "300 K": 0.128, "400 K": 0.129, "500 K": 0.129, "600 K": 0.129}, "notes_on_the_results": {"cautions": ["In this cell, some interpolated modes away from Γ are imaginary, and are left out."]}}, "run_times": ["r²SCAN+rVV10 relaxation, perturbation theory and Allen–Feldman sums in our DFT code (100 atoms): 2,861 s on 16 vCPUs (AMD EPYC)."]}